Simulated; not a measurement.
{"formula": "Cs4RbNp3O12", "space_group": "Immm", "property": "magnetic ground state among collinear orders", "method": {"name": "r²SCAN", "program": "dft", "known_error": "On compounds of Ce, Yb and the actinides in our tests, it told rightly whether a magnet has a net moment or is an antiferromagnet in 29 of 41, and gave moments to 30 of 43 that have no magnetic order."}, "notes": ["The moments are spins alone, and a site's is that within a sphere whose radius is about 0.4 of its atom's shortest bond.", "A label such as Np1 counts that element's sites, in the structure's order.", "The values with spin–orbit coupling rest on a further run, with no atom moved and the spins started along c. All the others leave it out. A small change in an actinide's spin doesn't show that the coupling matters little.", "A partly filled 5f shell has several states in r²SCAN, and a calculation can end in one that is up to 0.1 eV per atom above the lowest, with another gap and another ranking of the magnetic orders. An order of the 5f electrons can distort a crystal far more here than it really does: in our tests it strained a cubic one by 3.5%.", "The moments on neptunium are the spins alone, without the orbital moment, which opposes the spin and is usually as large or larger. The real moments on neptunium, and their order, may be quite different, or they may vanish.", "r²SCAN puts the filled 5f levels of neptunium too high and the empty ones too low, so the real gap may be much wider than r²SCAN's, as it was by 1.5 to 2 eV in our tests of three dioxides.", "The ground state's two gaps alone don't show whether spin–orbit coupling has inverted the bands.", "With spin–orbit coupling a gap in r²SCAN is usually too narrow, unless the bands are inverted, so it needn't be nearer the real one than the gap without."], "caution": "Some of these results are doubtful; see the notes after them.", "structure": {"cell": {"a": 8.99, "b": 9.031, "c": 9.118}, "sites": [["Cs", "8k", 0.25, 0.25, 0.25], ["Rb", "2a", 0, 0, 0], ["Np", "2b", 0, 0.5, 0.5], ["Np", "2c", 0.5, 0.5, 0], ["Np", "2d", 0.5, 0, 0.5], ["O", "4e", 0.2949, 0, 0], ["O", "4f", 0.2616, 0.5, 0], ["O", "4g", 0, 0.2963, 0], ["O", "4h", 0, 0.27, 0.5], ["O", "4i", 0, 0, 0.2978], ["O", "4j", 0.5, 0, 0.2803]], "relaxed_in": "r²SCAN", "starting_structure": "a calculated one from the Alexandria database"}, "values": {"magnetic_order": "ferrimagnetic", "kind_of_order_is_decided_in_this_method": true, "net_moment_μB_per_formula_unit": 0.0, "site_moments_μB": {"Np1": 0.88, "Np2": -0.88, "O4": -0.03, "O2": 0.04, "O1": -0.04, "O5": 0.04}, "with_spin_orbit": {"sizes_of_spin_moments_μB": {"Np": {"from": 0.0, "to": 0.83}}}, "without_it_on_the_same_k_points": {"sizes_of_spin_moments_μB": {"Np": {"from": 0.0, "to": 0.88}}}, "list_of_orders": [{"order": "the ground state's order (spins opposed in all of the Np1–Np2 pairs at 4.52 Å and all at 6.40 Å)", "energy_meV_per_magnetic_atom": -4.3}, {"order": "spins opposed in all of the Np1–Np2 pairs at 4.52 Å and none at 6.40 Å", "energy_meV_per_magnetic_atom": -4.3}, {"order": "parallel spins", "energy_meV_per_magnetic_atom": 0}, {"order": "spins opposed in none of the Np1–Np2 pairs at 4.52 Å and all at 6.40 Å", "energy_meV_per_magnetic_atom": 0.0}]}, "ground_state": {"method": "r²SCAN", "program": "dft", "energy_above_hull_meV_per_atom": 19}, "notes_on_the_results": {"notes": ["By their coarse meshes of k-points, the list's energies can be several meV off.", "The crystal's relaxation began in space group Im-3m with 20 atoms in the primitive cell, and didn't keep that symmetry.", "Its opposed Np moments are equal, as in an antiferromagnet, and it counts as ferrimagnetic only because no symmetry relates their sites. Spins are opposed in all of the Np1–Np2 pairs at 4.52 Å and in all at 6.40 Å. The pairs that O bridges at over 140° are Np–O–Np at 4.52 Å (180°), all opposed.", "This is the lowest state found from 19 collinear starts. The list's distances and energies, per magnetic atom, are from rougher runs with fewer k-points, on one structure close to the final one. With the two compared states relaxed and with the full k-points, this state lies 58 meV per magnetic atom below parallel spins. The atoms that count as magnetic here are 2/3 of the Np.", "The starting structure's symmetry leaves electrons in a partly filled degenerate level, so strains that split it were tried too, and led to this state. Parallel spins weren't found with it split alike, so the difference between the two isn't a coupling of spins alone.", "Spin–orbit coupling, which the search of orders leaves out, splits an f shell's levels by itself, so the real crystal may gain nothing by distorting."]}}